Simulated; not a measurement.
{"formula": "Nb5CrMn4", "space_group": "P4/mmm", "property": "magnetic ground state among collinear orders", "method": {"name": "r²SCAN", "program": "dft", "known_error": "On metals of V to Ni other than oxides and halides in our tests, it told rightly whether a magnet has a net moment or is an antiferromagnet in 82 of 96, made strong magnets' net moments 14% too large on average, and gave moments to 13 of 22 that have no magnetic order. Its competing phases and elements may have used any of our builds. Put on one zero, their energies agreed within 0.13 meV per atom in nine of ten, but about one magnetic run in fifty ended in another state."}, "notes": ["The moments are spins alone, and a site's is that within a sphere whose radius is about 0.4 of its atom's shortest bond.", "A label such as Nb2 counts that element's sites, in the structure's order.", "Moments that are too large can reverse the polarisation's sign, as they do in iron.", "r²SCAN puts the magnetic metals Cr, Fe and Co too low in energy beside many of their compounds, so one that has been made can seem unstable, most of all where that element is among its competing phases.", "In our tests r²SCAN made most magnetic metals' net moments too large, a few by over half. A weak moment can be several times too large, and even a large one may not be real."], "caution": "Some of these results are doubtful; see the notes after them.", "structure": {"cell": {"a": 3.059, "c": 15.334}, "sites": [["Nb", "1a", 0, 0, 0], ["Nb", "2g", 0, 0, 0.1989], ["Nb", "2g", 0, 0, 0.398], ["Cr", "1d", 0.5, 0.5, 0.5], ["Mn", "2h", 0.5, 0.5, 0.0993], ["Mn", "2h", 0.5, 0.5, 0.2978]], "relaxed_in": "r²SCAN", "starting_structure": "a calculated one from the Alexandria database"}, "values": {"magnetic_order": "ferromagnetic", "kind_of_order_is_decided_in_this_method": false, "net_moment_μB_per_formula_unit": 0.76, "magnetisation_T": 0.062, "site_moments_μB": {"Nb2": -0.06, "Nb3": -0.22, "Cr": 1.0, "Mn1": 0.06, "Mn2": 0.21}, "spin_polarisation_at_fermi_level_percent": -27, "list_of_orders": [{"order": "parallel spins", "energy_meV_per_magnetic_atom": 0}, {"order": "spins opposed in none of the Cr–Cr pairs at 3.06 Å and all at 15.35 Å", "energy_meV_per_magnetic_atom": 0.1}, {"order": "spins opposed in half of the Cr–Cr pairs at 3.06 Å and none at 15.35 Å (0.6 μB on Cr)", "energy_meV_per_magnetic_atom": 54}, {"order": "no moments", "energy_meV_per_magnetic_atom": 61}]}, "ground_state": {"method": "r²SCAN", "program": "dft", "energy_above_hull_meV_per_atom": 83}, "notes_on_the_results": {"notes": ["By their coarse meshes of k-points, the list's energies can be several meV off.", "The polarisation is averaged over about 0.1 eV, and is negative since it favours the minority spin.", "The magnetic order is undecided, since the lowest states are too close to rank with confidence. One of them has opposed spins and no net moment, and the values are for another.", "This is the lowest state found from 19 collinear starts. The list's distances and energies, per Cr, are from rougher runs with fewer k-points, on the structure relaxed from parallel spins. With the two compared states relaxed and with the full k-points, the best other state lies 2.0 meV per Cr higher."]}}